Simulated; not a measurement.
{"step": "SiH3CH3* → SiH2CH3* + H*", "covered_by": "Si*, 21 in the cell, or 13.7 a nm²", "face": "NbSi₂(10-12)", "about": "Part of a network of reactions for the thermal atomic layer deposition of NbSi2 on itself. The slab was cut from the crystal at rev-vdW-DF2's lattice (a = 4.810, c = 6.607 Å), and is 7.6 Å thick, with its lowest 52% of atoms held and Si outermost. In rev-vdW-DF2 it had the lowest surface energy, by only 1 to 3%, of 24 endings of 6 low-index faces that aren't polar, each in its smallest cell, at chemical potentials midway between those of the film's equilibria with its two neighbouring solids. In rev-vdW-DF2's tests of this slab with Cl, CO and an adatom, a finer k-mesh than the energies' moved an energy of adsorption by up to 0.006 eV (0.5%), a wider cell (where the site was the same) by 0.01 eV (1.0%), and more held layers by 0.03 eV (2.5%), where the percentages are of those energies' mean size.", "method": "Plane-wave PAW DFT in our DFT code. rev-vdW-DF2 made the structures and vibrations, from starts that learned potentials proposed, and r²SCAN+rVV10, optB88-vdW and RPBE are single points on those structures. optB88-vdW is close kin to rev-vdW-DF2, so their agreement shows little. RPBE has no dispersion, so it binds large fragments too weakly, to the slab and to each other. A star marks what is adsorbed. Energies are electronic, with no zero-point energy unless they say so. PET-MAD ran with D3 dispersion. The slab is Nb27Si60, with its lowest 45 atoms held, in a cell of 1.53 nm² by 27.5 Å, with a dipole correction. Its k-mesh is 2×2 shifted for structures and 3×3 shifted for energies, which are extrapolated from a Gaussian smearing of 0.2 eV. Each energy had a search for lower electronic states. rev-vdW-DF2's also tested for a magnet, and the other methods have spin only where it found one. In a bond or a structure the slab's atoms are marked (s) and the layer's (l), and z is from the slab's highest atom under the layer alone. Atoms count as bonded within 1.22 times the sum of their covalent radii plus 0.1 Å, and hollows of different stacking aren't told apart. Wavenumbers are with the slab held still, so by the reduced mass the stretch of a bond to one of its atoms is too low, by up to about half where that atom is much the lighter. The layer is held still too, so the stretch of a heavy atom's bond to one of its light atoms can be several times too low. The layer serves as the surface. Its atoms stay near their places in the lowest arrangement found in which all touch the slab, and none of the slab's moves by over about 1.8 Å. Each energy is taken against that layer alone. Whatever the equation names is added to the whole layer. Whether such a layer would form, or last at a process's temperature, isn't tested here. Each reactant and product is at its lowest found, in a cell of its own with the whole layer. But SiH3CH3* was sought by landing the free molecule, so a lower form may lie behind a barrier. A path may pass through such a form, and the values still count from the given one.", "the_layer_alone_in_rev-vdW-DF2": {"copies_by_their_bonds": {"Si to 1 Nb and 1 Si": 9, "Si to 1 Si": 4, "Si to 2 Nb and 2 Si": 2, "Si to 1 Nb and 3 Si": 2, "Si to 1 Nb and 2 Si": 2, "Si to 2 Nb and 1 Si": 1, "Si to 2 Si": 1}, "contacts_of_bonding_length_between_copies": {"Si–Si": 29}}, "search": "The learned potential PET-MAD began 18 scans and 40 guesses with the bonds half made, and refined the lowest. DFT tried 3 of its lowest paths, and a lower one may exist. Moves between sites are taken to be faster than the step.", "known_errors": ["Against 15 barriers of small molecules on Ru, Rh, Ir and NiAl, derived from measurements (three are those of functionals that match molecular beams, one of them RPBE), the mean absolute error was 0.41 eV (46% of the mean size) in rev-vdW-DF2, 0.50 (55%) in r²SCAN+rVV10, 0.35 (39%) in optB88-vdW and 0.16 (18%) in RPBE. On average rev-vdW-DF2 put the 7 from the gas 0.56 eV (77%) too low, the 5 splittings on the surface 0.29 eV (31%) too low and the 3 recombinations 0.28 eV (22%) too high. In rev-vdW-DF2, 29 differences between them of over 0.2 eV (0.87 on average) were 58% off, and 86% had the right sign. So rev-vdW-DF2 missed our pass mark (0.2 eV and 25%, with differences under 50% off and 85% right in sign). RPBE met it. Trends between faces are barely tested. No measured case had a halogen, a precursor or a large ligand, or was on Mo or a silicide.", "That check is of clean faces. Among spectators only two values were checked, water's binding among O on Ru and CO's barrier to burning among O on Rh (with 0.44 of a layer, against the measured 0.5), and the mean absolute error was 0.18 eV (20% of the mean size) in rev-vdW-DF2, 0.33 (37%) in r²SCAN+rVV10, 0.18 (21%) in optB88-vdW and 0.27 (30%) in RPBE. These are too few for a pass.", "A lower arrangement may exist. A fragment that is no step's reactant has seldom had such a start.", "Of 161 random states and tops on covered faces, a search twice as long from another seed found one lower by over 0.1 eV for 29 (18%), by 1.12 eV at most, and only a higher one for 25. It found one for 1 of the 2 that had none.", "In 14 random cases with no spin in the narrower cells, VASP's r²SCAN+rVV10 gave the saddles' heights over their two ends within 0.008 eV of this program's on average (1.0% of their mean size), and 0.04 eV at worst."], "outcome": "The top is a saddle that was converged on DFT's forces, with a negative curvature along its mode. DFT relaxations from its two sides gave the structures before and after it. Those could stop at 0.05 eV/Å, so either may be a shelf and no true minimum.", "top_above_the_reactants_eV": {"covered": {"rev-vdW-DF2": 0.65, "r²SCAN+rVV10": 0.6, "optB88-vdW": 0.77, "RPBE": 0.85, "range": "0.25 eV, 35% of their mean size (0.17 eV without RPBE)"}, "clean": {"rev-vdW-DF2": 0.03, "r²SCAN+rVV10": 0.03, "optB88-vdW": 0.05, "RPBE": 0.04}}, "top_above_the_free_molecule_eV": {"covered": {"rev-vdW-DF2": 0.28, "r²SCAN+rVV10": 0.24, "optB88-vdW": 0.31, "RPBE": 1.08, "range": "0.84 eV, 176% of their mean size (0.07 eV without RPBE)", "signs": "agree"}, "clean": {"rev-vdW-DF2": -0.82, "r²SCAN+rVV10": -0.88, "optB88-vdW": -0.65, "RPBE": -0.06}}, "top_above_the_products_eV": {"covered": {"rev-vdW-DF2": 1.47, "r²SCAN+rVV10": 1.64, "optB88-vdW": 1.66, "RPBE": 1.76, "range": "0.29 eV, 18% of their mean size (0.19 eV without RPBE)"}, "clean": {"rev-vdW-DF2": 0.72, "r²SCAN+rVV10": 0.81, "optB88-vdW": 0.65, "RPBE": 0.65}}, "reaction_energy_eV": {"covered": {"rev-vdW-DF2": -0.82, "r²SCAN+rVV10": -1.04, "optB88-vdW": -0.89, "RPBE": -0.9, "range": "0.22 eV, 24% of their mean size (0.22 eV without RPBE)", "signs": "agree"}, "clean": {"rev-vdW-DF2": -0.69, "r²SCAN+rVV10": -0.78, "optB88-vdW": -0.6, "RPBE": -0.62}}, "rise_of_the_top_from_the_clean_face_eV": {"rev-vdW-DF2": 1.1, "r²SCAN+rVV10": 1.12, "optB88-vdW": 0.97, "RPBE": 1.14, "range": "0.17 eV, 16% of their mean size (0.15 eV without RPBE)", "signs": "agree"}, "rates": {"about": "By transition-state theory, at kT/h over the highest in free energy of the top and the two sides, with no tunnelling, diffusion or count of equivalent paths. Where two fragments meet, a constant is per site, and is to be multiplied by both coverages. The adsorbate's atoms vibrate harmonically on a rigid slab, with imaginary modes and those under 50 cm⁻¹ raised to that, which understates the entropy of what is loosely bound. They leave out the layer's own vibrations and the entropy of its arrangements.", "°C": [200, 300, 400], "forward": {"rev-vdW-DF2_zero_point_change_to_the_top_eV": -0.06, "rev-vdW-DF2_prefactor_over_the_top_at_300_°C_per_s": "2.5e+11", "log10_rate_constant_per_s": {"rev-vdW-DF2": [5.1, 6.2, 7.0], "r²SCAN+rVV10": [5.6, 6.6, 7.4], "optB88-vdW": [3.9, 5.2, 6.1], "RPBE": [3.0, 4.4, 5.5], "range": [2.6, 2.2, 1.9], "range_without_RPBE": [1.7, 1.4, 1.3]}}, "backward": {"rev-vdW-DF2_zero_point_change_to_the_top_eV": -0.06, "rev-vdW-DF2_prefactor_over_the_top_at_300_°C_per_s": "3.9e+12", "log10_rate_constant_per_s": {"rev-vdW-DF2": [-2.5, 0.1, 2.0], "r²SCAN+rVV10": [-4.3, -1.4, 0.7], "optB88-vdW": [-4.5, -1.5, 0.6], "RPBE": [-5.5, -2.4, -0.1], "range": [3.0, 2.5, 2.1], "range_without_RPBE": [2.0, 1.6, 1.4]}}, "from_the_gas": {"about": "Of an ideal gas that is trapped at every collision, and then either leaves or takes this step, on 15 sites a nm².", "collisions_per_site_and_s_at_10_Pa": [12000.0, 11000.0, 10000.0], "log10_chance_per_collision": {"rev-vdW-DF2": [-6.1, -5.5, -5.0], "r²SCAN+rVV10": [-5.7, -5.1, -4.7], "optB88-vdW": [-6.5, -5.8, -5.3], "RPBE": [-14.7, -12.6, -11.1], "range": [9.0, 7.5, 6.4], "range_without_RPBE": [0.8, 0.7, 0.6]}}}, "in_rev-vdW-DF2": {"apart": {"SiH3CH3*": "no bond to the slab", "SiH2CH3*": "Si to 1 Si", "H*": "H to 1 Si"}, "along_the_path": {"before": {"eV_against_the_top_on_the_structures_mesh": -0.67, "parting_Si5–H8_Å": 1.5, "bonded": "no bond to the slab"}, "top": {"eV_against_the_top_on_the_structures_mesh": 0.0, "parting_Si5–H8_Å": 1.79, "bonded": "Si to 1 Si; H to 1 Si"}, "after": {"eV_against_the_top_on_the_structures_mesh": -0.6, "parting_Si5–H8_Å": 2.88, "bonded": "Si to 1 Si; H to 1 Si"}}, "at_the_top": {"bonds_to_the_slab_Å": {"Si5–Si(l)": [2.5], "H8–Si(l)": [1.67]}, "own_bonds_Å": {"C1–H2": 1.1, "C1–H3": 1.1, "C1–H4": 1.1, "C1–Si5": 1.87, "Si5–H6": 1.5, "Si5–H7": 1.49, "Si5–H8": 1.79}, "bader_charge_e": -0.22, "bader_charges_e": {"C1": -0.74, "H2": 0.03, "H3": 0.03, "H4": 0.02, "Si5": 2.4, "H6": -0.62, "H7": -0.65, "H8": -0.7}, "work_function_eV": {"the_layer_alone": 4.68, "with_it": 4.48}, "wavenumbers_cm-1": "239i 54 66 78 150 194 315 499 576 664 711 790 818 840 914 1226 1329 1392 1397 2066 2140 2937 3008 3027", "structure_Å": "C1 0.00 0.00 3.91; H2 0.96 0.37 3.51; H3 0.05 0.05 5.01; H4 -0.81 0.67 3.58; Si5 -0.33 -1.78 3.44; H6 -1.75 -2.16 3.77; H7 0.59 -2.73 4.14; H8 0.76 -1.88 2.02; Si(l) -0.42 -2.55 1.07"}}, "notes": ["SiH3CH3* is bound differently on the clean face (Si to 2 Nb and 1 Si; H to 1 Nb (×2)), so the two faces' values are of unlike states.", "SiH3CH3* is taken as it lands from the gas, with no full bond from its Si to the slab. A form with one may be much lower, and may be the one in which it lands on another face.", "In RPBE the reactant lies above the free molecule at this structure, so barriers and rates from that state mean little there."], "run_times": ["a search for a fragment's layers with the learned potential PET-MAD (120 atoms): 4,608 s on 16 vCPUs (AMD EPYC).", "anneals by molecular dynamics, and relaxations with a learned potential, and not DFT (108 atoms): 109 s on one shared H100.", "relaxations with a learned potential, and not DFT (108 atoms): 1 s on one shared H100.", "rev-vdW-DF2 relaxation of a slab in our DFT code, 5 runs (108 atoms): 69 to 164 s each on 16 vCPUs (AMD EPYC, Intel Xeon).", "rev-vdW-DF2 single point on a slab in our DFT code, with a search for lower electronic states, 4 runs (108 to 116 atoms): 25 to 306 s each on 16 vCPUs (AMD EPYC).", "a search for a fragment's poses with the learned potential PET-MAD (116 atoms): 497 s on 16 vCPUs (Intel Xeon).", "a search for a step's saddles with the learned potential PET-MAD (116 atoms): 1,299 s on 16 vCPUs (AMD EPYC).", "rev-vdW-DF2 search for a saddle and its ends in our DFT code, with the learned potential PET-MAD choosing the steps (116 atoms): 1,467 s on 16 vCPUs (AMD EPYC).", "r²SCAN+rVV10 single point on a slab in our DFT code, with a search for lower electronic states, 2 runs (108 to 116 atoms): 285 to 526 s each on 16 vCPUs (Intel Xeon).", "optB88-vdW single point on a slab in our DFT code, with a search for lower electronic states, 2 runs (108 to 116 atoms): 119 to 140 s each on 16 vCPUs (Intel Xeon).", "RPBE single point on a slab in our DFT code, with a search for lower electronic states, 2 runs (108 to 116 atoms): 96 to 109 s each on 16 vCPUs (Intel Xeon).", "rev-vdW-DF2 force constants of an adsorbate by finite differences in our DFT code, 2 runs (116 atoms): 333 to 709 s each on 16 vCPUs (AMD EPYC, Intel Xeon)."]}